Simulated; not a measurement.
{"formula": "BaCu3Mn4O12", "space_group": "Im-3", "property": "relaxed structure and formation energy", "method": {"name": "r²SCAN+U (U = 1.7 eV on Mn)", "program": "dft", "known_error": "On oxides and halides with a U in our tests, it missed measured formation enthalpies by 0.03 eV per atom and volumes by 1% on average. Its competing phases and elements may have used any of our builds. Put on one zero, their energies agreed within 0.13 meV per atom in nine of ten, but about one magnetic run in fifty ended in another state."}, "notes": ["A learned potential took the relaxation's first steps, and DFT finished it. No distortion of lower symmetry was looked for, except any that an order of spins or orbitals brings, so the crystal may be unstable against one.", "The hull is built from a list of measured and predicted phases of these elements, in the same method. Most of those were relaxed by a learned potential and then loosely by DFT, which in a few left the potential's cell as it was.", "The energies of the metals with a U, and of O₂, F₂ and Cl₂, each have a shift that is fitted to measured formation enthalpies.", "The states at the Fermi level are averaged over about 0.1 eV.", "The formation energy is relative to bcc Ba, fcc Cu, Mn's fitted energy and O₂'s fitted energy.", "Our list of phases has no other structure of this formula, so none was compared.", "r²SCAN binds monovalent Cu in oxides too weakly against divalent Cu and the metal, by about 0.1 eV for each Cu atom in our test against measurement. So it makes Cu₂O unstable against CuO and Cu, though the real one is stable.", "r²SCAN+U can choose the wrong magnetic order, or give one to a crystal that really has none."], "caution": "Some of these results are doubtful; see the notes after them.", "structure": {"cell": {"a": 7.37}, "sites": [["Ba", "2a", 0, 0, 0], ["Cu", "6b", 0, 0.5, 0.5], ["Mn", "8c", 0.25, 0.25, 0.25], ["O", "24g", 0, 0.1814, 0.3153]], "relaxed_in": "r²SCAN+U (U = 1.7 eV on Mn)", "before_relaxation": {"source": "a calculated one from the Alexandria database", "space_group": "Im-3", "cell": {"a": 7.525}, "sites": [["Ba", "2a", 0, 0, 0], ["Cu", "6b", 0, 0.5, 0.5], ["Mn", "8c", 0.25, 0.25, 0.25], ["O", "24g", 0, 0.1753, 0.3189]]}}, "values": {"formation_energy_eV_per_atom": -1.633, "energy_above_hull_meV_per_atom": 94, "band_gap_eV": 0.0, "states_at_fermi_level_per_eV_per_atom": 0.12, "unenhanced_sommerfeld_coefficient_mJ_per_K2_per_mol_of_atoms": 0.28, "density_g_per_cm3": 6.14, "volume_Å3_per_atom": 10.01, "magnetic_order": "antiferromagnetic", "kind_of_order_is_decided_in_this_method": true, "net_moment_μB_per_formula_unit": 0.0, "dimensions_of_bonding": 3, "is_polar": false, "nearest_neighbours_Å": {"Cu–O": 1.91, "Mn–O": 1.97, "Ba–O": 2.68}, "neighbours": {"Ba": "12 O at 2.68 Å [BaO₁₂ icosahedron]", "Cu": "8 O (4 at 1.91 and 4 at 2.71 Å) [CuO₄ square]", "Mn": "6 O at 1.97 Å [MnO₆ octahedron]", "O": "2 Cu at 1.91 and 2.71 Å, 2 Mn at 1.97 Å and 1 Ba at 2.68 Å"}, "shortest_distances_of_other_pairs_Å": {"Ba–Mn": 3.19, "Cu–Mn": 3.19, "Ba–Cu": 3.68, "Cu–Cu": 3.68, "Mn–Mn": 3.68}, "lowest_mixture_of_other_formulas": [{"formula": "BaMn8O16", "space_group": "P-1", "share_of_atoms": 0.625, "formation_energy_eV_per_atom": -2.064, "structure_is_by_analogy": true}, {"formula": "CuO", "space_group": "C2/c", "share_of_atoms": 0.2, "formation_energy_eV_per_atom": -0.845, "structure_is_from": "the Materials Project"}, {"formula": "BaCu2O4", "space_group": "Cmmm", "share_of_atoms": 0.175, "formation_energy_eV_per_atom": -1.531, "structure_is_from": "our own calculations"}], "energy_above_that_mixture_meV_per_atom": 94}, "notes_on_the_results": {"notes": ["Through its 12 O, Ba shares faces with 8 Mn, edges with 6 Cu, and corners with 12 Cu. Through its 8 O, Cu shares edges with 2 Ba, 4 Cu and 8 Mn, and corners with 4 Ba. Through its 6 O, Mn shares faces with 2 Ba, edges with 6 Cu, and corners with 6 Mn (Mn–O–Mn 139°).", "In its magnetic order, a distortion strains the crystal by up to 2.2% and shifts atoms by up to 0.04 Å, which is averaged out in the structure that is given. Before that averaging, 2/3 of Cu has 8 O (4 at 1.88 and 4 at 2.74 Å) and 1/3 has 8 O (4 at 1.97, 2 at 2.65 and 2 at 2.66 Å); Mn has 6 O at 1.91 to 2.00 Å.", "Occupations of the d shells' natural orbitals, out of 1 for each spin, with U = 1.7 eV on Mn: Mn, majority 0.99 × 3, 0.71, 0.52 and minority 0.27, 0.22, 0.12, 0.10, 0.08.", "The electrons with a U may settle in several states, and this is the lowest that a search found in this cell.", "The crystal comes out as a metal with its U, which suits insulators: a U favours moments, and an order of charges or orbitals that would open a gap can be missed."]}, "run_times": {"relaxation_and_ground_state": ["The learned potential PET-OMat, first guess at the structure, which DFT may not use (20 atoms): 8 s on 4 vCPUs (AMD EPYC).", "r²SCAN+U single point, 21 runs (20 atoms, spin-polarised): from 16 s to 41 s (both of those: 4×4×4 k-mesh) on 4 vCPUs (Intel Xeon), summing to 9.2 min.", "r²SCAN+U single point, 38 runs (spin-polarised): from 5 s (20 atoms, 108 k-points, light settings) to 1.9 min (40 atoms, 250 k-points) on 16 vCPUs, summing to 18 min.", "r²SCAN+U search for the lowest filling of the orbitals, 3 runs (spin-polarised, light settings): from 22 s (20 atoms, 16 k-points) to 3.7 min (20 atoms, 3×3×3 k-mesh) on 4 vCPUs (Intel Xeon), summing to 4.8 min.", "r²SCAN+U relaxation, 13 runs (spin-polarised): from 15 s (20 atoms, 6×6×6 k-mesh, 6 steps) to 5.2 min (40 atoms, 5×5×5 k-mesh, 9 steps) on 16 vCPUs, summing to 17 min.", "r²SCAN+U single point (40 atoms, 64 k-points, spin-polarised, light settings): 3.1 min on 16 vCPUs (Intel Xeon).", "r²SCAN+U single point with band energies (40 atoms, 250 k-points, bands at 138 k-points, spin-polarised): 95 s on 16 vCPUs (AMD EPYC).", "Together these used 11 vCPU-hours."]}}